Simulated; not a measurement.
{"series": "Capture at the levels of Al_Hf–Ti_Hf in Hf₀.₅Zr₀.₅O₂ in hafnia's polar orthorhombic form, with Hf and Zr in alternate (001) planes", "what_changes": "the charge", "about": "These values are gathered from the members' own records, and the series may have further members that aren't given here. A pair of members is compared in the methods that have both. The methods disagree on it if two put it in opposite orders, each by more than any stated margin, and it's otherwise too close to tell if one is within that margin. Signs are counted likewise. A percentage is null where the mean size is within the margin. Agreement between methods doesn't show that they're right.", "quantities": [{"quantity": "the level above the valence band, in eV", "methods_and_checks": ["DFT, in supercells of 120 to 224 sites, with the screened hybrid HSE06, r²SCAN with 1/ε∞ of exact exchange (DD-r²SCAN), the middle-range hybrid HISS and plain r²SCAN. Each has its own band edges and its own curves, along the line between the two charges' minima. A small v is a vacancy. HSE06's levels passed their lab check, missing 55 measured ones, mostly in Si, Ge and GaN, by 0.13 eV on average (10% of the gap), while HISS's and r²SCAN's failed it. HSE06's differences within a host missed by 0.14 eV, nearly their own mean size, its only three in oxides were about 0.4 eV too shallow, and no gate oxide or silicon nitride was checked."], "members": [{"member": "(0/-1)", "note": "Its own record has further notes. The search for starts, in HSE06 or r²SCAN, met a state well under its own lowest Al_Hf–Ti_Hf(0), at this charge or another, in which the host had rearranged further or another defect had formed. That state wasn't taken as a start.", "HSE06": 1.11, "DD-r²SCAN": 1.54, "HISS": 1.66, "r²SCAN": 0.45}, {"member": "(-1/-2)", "note": "Its own record has further notes.", "HSE06": 3.9, "DD-r²SCAN": 4.19, "HISS": 4.11, "r²SCAN": 3.47}, {"member": "(-2/-3)", "note": "Its own record has further notes.", "HSE06": 5.22, "DD-r²SCAN": 5.5, "HISS": 5.78, "r²SCAN": 4.34}], "agreement": {"margin": 0.03, "all methods": {"on_each_member's_sign": {"disagree": 0}, "on_each_pair's_order": {"disagree": 0}}, "DD-r²SCAN against HSE06": {"on_each_member's_sign": {"disagree": 0}, "on_each_pair's_order": {"disagree": 0}, "mean_difference": 0.333, "mean_absolute_difference_as_percent_of_the_mean_size": 9.8, "mean_absolute_difference_in_changes_between_members_as_percent_of_their_mean_size": 3.6}, "HISS against HSE06": {"on_each_member's_sign": {"disagree": 0}, "on_each_pair's_order": {"disagree": 0}, "mean_difference": 0.44, "mean_absolute_difference_as_percent_of_the_mean_size": 12.9, "mean_absolute_difference_in_changes_between_members_as_percent_of_their_mean_size": 8.5}, "r²SCAN against HSE06": {"on_each_member's_sign": {"disagree": 0}, "on_each_pair's_order": {"disagree": 0}, "mean_difference": -0.657, "mean_absolute_difference_as_percent_of_the_mean_size": 19.3, "mean_absolute_difference_in_changes_between_members_as_percent_of_their_mean_size": 10.9}}}, {"quantity": "the mean of the two charges' relaxation energies, in eV", "methods_and_checks": ["DFT, in supercells of 120 to 224 sites, with the screened hybrid HSE06, r²SCAN with 1/ε∞ of exact exchange (DD-r²SCAN), the middle-range hybrid HISS and plain r²SCAN. Each has its own band edges and its own curves, along the line between the two charges' minima. A small v is a vacancy. These missed their lab check: 20 in HSE06, mostly in GaN, were too large by 0.17 eV on average (53% of their mean), as an offset and not a factor, though changes within a host were good to 28%."], "members": [{"member": "(0/-1)", "note": "Its own record has further notes. HSE06's, DD-r²SCAN's and r²SCAN's rest on an extended curve.", "HSE06": 1.73, "DD-r²SCAN": 1.78, "HISS": 1.91, "r²SCAN": 1.42}, {"member": "(-1/-2)", "note": "Its own record has further notes.", "HSE06": 1.17, "DD-r²SCAN": 1.21, "HISS": 1.3, "r²SCAN": 0.98}, {"member": "(-2/-3)", "note": "Its own record has further notes. r²SCAN's rests on an extended curve.", "HSE06": 0.96, "DD-r²SCAN": 1.04, "HISS": 1.15, "r²SCAN": 0.72}], "agreement": {"margin": 0.03, "all methods": {"on_each_member's_sign": {"disagree": 0}, "on_each_pair's_order": {"disagree": 0}}, "DD-r²SCAN against HSE06": {"on_each_member's_sign": {"disagree": 0}, "on_each_pair's_order": {"disagree": 0}, "mean_difference": 0.0567, "mean_absolute_difference_as_percent_of_the_mean_size": 4.4, "mean_absolute_difference_in_changes_between_members_as_percent_of_their_mean_size": 5.2}, "HISS against HSE06": {"on_each_member's_sign": {"disagree": 0}, "on_each_pair's_order": {"disagree": 0}, "mean_difference": 0.167, "mean_absolute_difference_as_percent_of_the_mean_size": 13.0, "mean_absolute_difference_in_changes_between_members_as_percent_of_their_mean_size": 7.8}, "r²SCAN against HSE06": {"on_each_member's_sign": {"disagree": 0}, "on_each_pair's_order": {"disagree": 0}, "mean_difference": -0.247, "mean_absolute_difference_as_percent_of_the_mean_size": 19.2, "mean_absolute_difference_in_changes_between_members_as_percent_of_their_mean_size": 15.6}}}, {"quantity": "the classical barrier to capturing an electron, in eV, where the level is in the gap and the curves give one under 2.5", "methods_and_checks": ["DFT, in supercells of 120 to 224 sites, with the screened hybrid HSE06, r²SCAN with 1/ε∞ of exact exchange (DD-r²SCAN), the middle-range hybrid HISS and plain r²SCAN. Each has its own band edges and its own curves, along the line between the two charges' minima. A small v is a vacancy. These missed their lab check: half of 16 in HSE06 were 0.12 to 2.3 eV where the measured activation energy is under 0.09, so a high one doesn't show that the real capture is slow."], "members": [{"member": "(0/-1)", "note": "Its own record has further notes."}, {"member": "(-1/-2)", "note": "Its own record has further notes. HSE06's, DD-r²SCAN's, HISS's and r²SCAN's rest on an extended curve.", "HSE06": 0.06, "r²SCAN": 0.0}, {"member": "(-2/-3)", "note": "Its own record has further notes.", "HSE06": 0.08, "DD-r²SCAN": 0.01, "HISS": 0.04}]}, {"quantity": "the classical barrier to capturing a hole, in eV, where the level is in the gap and the curves give one under 2.5", "methods_and_checks": ["DFT, in supercells of 120 to 224 sites, with the screened hybrid HSE06, r²SCAN with 1/ε∞ of exact exchange (DD-r²SCAN), the middle-range hybrid HISS and plain r²SCAN. Each has its own band edges and its own curves, along the line between the two charges' minima. A small v is a vacancy. These missed their lab check: half of 16 in HSE06 were 0.12 to 2.3 eV where the measured activation energy is under 0.09, so a high one doesn't show that the real capture is slow."], "members": [{"member": "(0/-1)", "note": "Its own record has further notes. HSE06's, DD-r²SCAN's and r²SCAN's rest on an extended curve.", "HSE06": 0.05, "DD-r²SCAN": 0.0, "HISS": 0.01}, {"member": "(-1/-2)", "note": "Its own record has further notes."}, {"member": "(-2/-3)", "note": "Its own record has further notes. HSE06's is over 2.5."}]}]}